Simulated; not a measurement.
{"formula": "MnSe2I12", "space_group": "C2/m", "property": "magnetic ground state among collinear orders", "method": {"name": "r²SCAN+U+rVV10 (U = 1.7 eV on Mn)", "program": "dft", "known_error": "On oxides and halides with a U in our tests, it told rightly whether a magnet has a net moment or is an antiferromagnet in 158 of 184, missed measured ordered moments by 0.3 μB on average, and gave an order to 10 of 11 that really have none. Its competing phases and elements may have used any of our builds. Put on one zero, their energies agreed within 0.13 meV per atom in nine of ten, but about one magnetic run in fifty ended in another state."}, "notes": ["The moments are spins alone, and a site's is that within a sphere whose radius is about 0.4 of its atom's shortest bond.", "A label such as I3 counts that element's sites, in the structure's order.", "The values with spin–orbit coupling rest on a further run, with no atom moved and the spins started along c. All the others leave it out.", "The polarisation is averaged over about 0.1 eV.", "Moments that are too large can reverse the polarisation's sign, as they do in iron."], "caution": "Some of these results are doubtful; see the notes after them.", "structure": {"cell": {"a": 13.143, "b": 12.702, "c": 8.37, "beta": 93.43}, "sites": [["Mn", "2a", 0, 0, 0], ["Se", "4i", 0.2784, 0, 0.7657], ["I", "4i", 0.2163, 0, 0.4505], ["I", "4i", 0.2309, 0, 0.0969], ["I", "8j", 0.0442, 0.1507, 0.7688], ["I", "8j", 0.0981, 0.3326, 0.2236]], "relaxed_in": "r²SCAN+U+rVV10 (U = 1.7 eV on Mn)", "starting_structure": "a calculated one, made by putting other elements into a structure from the Materials Project or the Crystallography Open Database and relaxing it with the learned potential PET-OMat"}, "values": {"magnetic_order": "ferromagnetic", "kind_of_order_is_decided_in_this_method": false, "net_moment_μB_per_formula_unit": 4.5, "magnetisation_T": 0.075, "site_moments_μB": {"Mn": 4.48, "I3": -0.03}, "spin_polarisation_at_fermi_level_percent": 58, "with_spin_orbit": {"sizes_of_spin_moments_μB": {"Mn": 4.47}, "net_spin_moment_μB_per_formula_unit": 4.23}, "without_it_on_the_same_k_points": {"sizes_of_spin_moments_μB": {"Mn": 4.45}, "net_spin_moment_μB_per_formula_unit": 4.0}, "list_of_orders": [{"order": "parallel spins", "energy_meV_per_magnetic_atom": 0}, {"order": "spins opposed in all of the Mn–Mn pairs at 8.27 Å and all at 9.20 Å", "energy_meV_per_magnetic_atom": 1.3}, {"order": "spins opposed in none of the Mn–Mn pairs at 8.27 Å and 3/4 at 9.20 Å", "energy_meV_per_magnetic_atom": 9.8}, {"order": "spins opposed in none of the Mn–Mn pairs at 8.27 Å and all at 9.20 Å", "energy_meV_per_magnetic_atom": 12.7}]}, "ground_state": {"method": "r²SCAN+U+rVV10", "program": "dft", "energy_above_hull_meV_per_atom": 100}, "notes_on_the_results": {"notes": ["By their coarse meshes of k-points, the list's energies can be several meV off.", "The crystal's relaxation moved far from the starting structure.", "The crystal's relaxation began in space group R-3m with 15 atoms in the primitive cell, and didn't keep that symmetry.", "The crystal's strongest bonds, judged by their lengths, formed layers before its relaxation, and now form a three-dimensional network.", "The magnetic order is undecided, since the orders that were compared may have ended in different structures or states. The values are for the one that ends lowest.", "This is the lowest state found from seven collinear starts. The list's distances and energies, per Mn, are from rougher runs with fewer k-points, on the structure to which parallel spins first relaxed. With the two compared states relaxed and with the full k-points, the best other state lies 19.1 meV per Mn higher. The list leaves out further states, from +14.0 up.", "The spins lie far apart for so large a coupling. So the final difference probably comes from a distortion or a state that only one of the orders reached.", "The electrons with a U may settle in several states, and this is the lowest that a search found in this cell.", "The crystal comes out as a metal with its U, which suits insulators: a U favours moments, and an order of charges or orbitals that would open a gap can be missed."]}}